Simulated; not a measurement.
{"formula": "EuCuSb", "space_group": "P6_3/mmc", "property": "plasma frequency and Fermi velocity", "method": {"name": "r²SCAN", "program": "The DFT code and BoltzTraP2 26.3.1", "known_error": "In our tests on 28 metals, its plasma frequencies missed the measured ones by 13% in the median and were mostly too high, most of all in the magnets Fe and FeSn, at 1.7 and 2.6 times the measured."}, "notes": ["BoltzTraP2 interpolated the bands from 680 irreducible k-points. The sums over the Fermi surface are at 300 K, without spin–orbit coupling. The plasma frequency is Drude's, unscreened. All electrons are taken to have one mean free path λ, which isn't calculated. Correlations that make electrons heavier are left out.", "These are the figures of the magnetic order that is given, and can change much with that order.", "The remaining notes are on the crystal's structure and ground state.", "r²SCAN puts Eu's filled 4f levels too high, which narrows the gap of a compound of divalent Eu or closes it, and its volume can be 5% too small.", "r²SCAN can choose the wrong magnetic order in a metal."], "caution": "The crystal's structure or ground state is in some doubt; see the notes after the results.", "structure": {"cell": {"a": 4.464, "c": 8.569}, "sites": [["Eu", "2a", 0, 0, 0], ["Cu", "2c", "1/3", "2/3", 0.25], ["Sb", "2d", "1/3", "2/3", 0.75]], "relaxed_in": "r²SCAN", "starting_structure": "a calculated one from the Materials Project"}, "values": {"plasma_frequency_eV": 1.52, "rms_fermi_velocity_1e5_m_per_s": 2.95, "resistivity_times_mean_free_path_1e-16_ohm_m2": 68.7, "lowest_plasma_frequency_eV": 0.76, "highest_plasma_frequency_eV": 1.78, "resistivity_times_mean_free_path_along_best_axis_1e-16_ohm_m2": 51.4, "resistivity_times_mean_free_path_along_worst_axis_1e-16_ohm_m2": 208, "spin_polarisation_of_current_percent": 87}, "ground_state": {"method": "r²SCAN", "program": "dft", "energy_above_hull_meV_per_atom": 0, "magnetic_order": "ferromagnetic"}, "notes_on_the_results": {"notes": ["The plasma frequency is 1.78 eV in the ab plane and 0.76 along c, with a root mean square of 1.52.", "The resistivity times λ is 51.4 × 10⁻¹⁶ Ω m² in the ab plane and 208 along c, with a harmonic mean of 68.7.", "The mean plasma frequency is 1.46 eV for the majority spin and 0.39 eV for the minority spin, which add in squares. In these sums the two spins have 0.24 and 0.01 states per eV and atom, with root-mean-square velocities of 2.89 and 4.62 × 10⁵ m/s. With one relaxation time, the current's spin polarisation is 87%, in favour of the majority spin.", "The remaining notes are on the crystal's structure and ground state.", "Spin–orbit coupling takes the ground state's density of states at the Fermi level from 0.26 to 0.55 per eV per atom. So large a change may come from a sharp peak, and is then unreliable."]}, "run_times": {"this_property": ["r²SCAN single point with band energies (6 atoms, 726 k-points, bands at 64 k-points, spin-polarised): 31 s on 4 vCPUs (AMD EPYC).", "r²SCAN single point with band energies, 7 runs (6 atoms, 726 k-points, spin-polarised): from 14 s (bands at 135 k-points) to 34 s (bands at 320 k-points) on 16 vCPUs (AMD EPYC), summing to 2.6 min.", "BoltzTraP2, band interpolation and Boltzmann transport, 4 runs (6 atoms, 22 bands): from 12 s (64 irreducible k-points) to 20 s (680 irreducible k-points) on 4 vCPUs (AMD EPYC), summing to 62 s.", "Together these used 48 vCPU-minutes."]}}